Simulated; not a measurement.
{"material": "Ge/Al₀.₃₁₂₅Ga₀.₆₈₇₅As on Ge(110)", "family": "junctions between semiconductors of different families", "design": {"substrate": "Ge", "face": "110", "first": "Ge", "second": "Al0.3125Ga0.6875As"}, "junction": "Ge/Al₀.₃₁₂₅Ga₀.₆₈₇₅As on Ge(110)", "substrate": "Ge", "face": "110", "method": "VASP. Each layer is strained to the substrate's lattice and relaxed in r²SCAN+rVV10. Its band edges are HSE06's, plus the shift that spin–orbit coupling gives the valence edge in r²SCAN. A superlattice of the two, relaxed in r²SCAN, lines them up. An alloy's conduction edge is the centre of its lowest unfolded valley. Its valence edge comes from the centre of its cell's three top levels, split again by the standard three-band formula, with its parents' calculated splitting under this strain and the cell's own strength of spin–orbit coupling.", "check_against_measurements": {"summary": "Against 14 measured junctions between families, the barrier for holes missed by 0.38 eV on average and by up to 0.75. Ten have germanium or its tin alloy as one side, six of them from one laboratory, and all ten steps came out too large in size. Only two join a III–V to a II–VI, and both came out about 0.2 eV too small. The other two, with silicon and copper chloride, came out 0.6 eV too small, and silicon-rich layers were left out of these rules after that was seen. Ten were measured on (001), where the offset depends on the interface's make-up, and all were calculated on (110). Barriers for electrons missed by 0.34 on average, their changes were no better than predicting none, and the gaps weren't scored.", "properties": {"barrier for holes": {"bar": "missed, with values 0.38 eV off on average against a bar of 0.34, though its error in a change is 0.17 where predicting no change has 0.49", "least_change_taken_as_resolved": "0.65 eV"}}, "failed": {"barrier for electrons": "an error in a change of 0.34 eV, against a bar of 0.17 and 0.33 for predicting no change"}}, "limits": "The atoms are at rest and the interfaces abrupt. Each layer is taken as coherent and uniform, whether or not it could be grown so. This method's gaps are mostly too small, by up to about 0.3 eV in cubic III–V compounds, 0.5 in cubic II–VI ones and 0.9 in ZnO, so it can close a narrow gap that is really open. Real interfaces between families mix and dope each other, which is left out. Against the centre of the top levels in cells of 256 atoms, in r²SCAN without spin–orbit coupling, an alloy's valence edge was mostly within 0.04 eV, but up to 0.12 too low in alloys of very unlike anions, whose highest, partly localised level lay up to 0.18 above it. The small cell also mixes the valleys, so the conduction edge can lie 0.3 eV above the cell's lowest level, and is then uncertain by about 0.1.", "definition": "A barrier is the step in energy that a carrier meets in passing from the first layer into the second, as the mean of the superlattice's two interfaces. For electrons it is the second layer's conduction edge less the first's, and for holes the first layer's valence edge less the second's.", "barriers_eV": {"HSE06": {"electrons": 0.213, "holes": 0.797}, "HSE06 with spin–orbit coupling": {"electrons": 0.213, "holes": 0.79}}, "alignment_as_calculated": "of type I, with both carriers in the first layer, though its smaller barrier is near enough to zero for the method's error to change the type", "first_layer": {"material": "Ge", "cell": "four atoms", "unstrained_a_by_Vegards_law_A": 5.65, "mean_strain_in_plane_percent": 0.0, "strain_along_growth_axis_percent": -0.0, "mean_tensile_stress_in_plane_GPa": -0.1, "mean_bond_lengths_A": {"Ge–Ge": 2.447}, "band_gap_eV": {"HSE06": 0.812, "HSE06 with spin–orbit coupling": 0.716}, "HSE06_valleys_above_conduction_edge_eV": {"L": [-0.0, -0.0, 0.0, 0.0], "Γ": [0.09], "Δ": [0.24, 0.24, 0.24], "X": [0.44, 0.44, 0.44]}, "r2SCAN_splitting_of_top_two_valence_bands_eV": 0.0, "structure_before_relaxing": {"cell_A": [[3.995, 0.0, 0.0], [0.0, 5.65, 0.0], [0.0, 0.0, 3.995]], "symbols": ["Ge", "Ge", "Ge", "Ge"], "positions_A": [[0.0, 0.0, 0.999], [0.0, 1.412, 2.996], [1.998, 2.825, 2.996], [1.998, 4.238, 0.999]]}, "structure_after_relaxing": {"cell_A": [[3.995, 0.0, 0.0], [0.0, 5.65, 0.0], [0.0, 0.0, 3.995]], "symbols": ["Ge", "Ge", "Ge", "Ge"], "positions_A": [[0.0, 0.0, 0.999], [0.0, 1.412, 2.996], [1.998, 2.825, 2.996], [1.998, 4.238, 0.999]]}}, "second_layer": {"material": "Al0.3125Ga0.6875As", "cell": "one special quasirandom structure of 32 atoms", "unstrained_a_by_Vegards_law_A": 5.656, "mean_strain_in_plane_percent": -0.11, "strain_along_growth_axis_percent": 0.04, "mean_tensile_stress_in_plane_GPa": -0.2, "mean_bond_lengths_A": {"Al–As": 2.447, "Ga–As": 2.448}, "band_gap_eV": {"HSE06": 1.822, "HSE06 with spin–orbit coupling": 1.719}, "HSE06_valleys_above_conduction_edge_eV": {"Γ": [0.0], "X": [0.22, 0.22, 0.21], "L": [0.26, 0.23, 0.22, 0.21], "Δ": [0.25, 0.25, 0.24]}, "splitting_of_top_two_valence_bands_from_its_parents_under_this_strain_eV": 0.009, "small_cells_own_highest_level_above_the_valence_edge_eV": -0.002, "structure_before_relaxing": {"cell_A": [[7.99, 0.0, 0.0], [0.0, 11.3, 0.0], [0.0, 0.0, 8.004]], "symbols": ["Al", "As", "Ga", "As", "Al", "As", "Al", "As", "Ga", "As", "Al", "As", "Ga", "As", "Ga", "As", "Al", "As", "Ga", "As", "Ga", "As", "Ga", "As", "Ga", "As", "Ga", "As", "Ga", "As", "Ga", "As"], "positions_A": [[0.0, 0.0, 1.0], [0.0, 1.412, 3.001], [1.998, 2.825, 3.001], [1.998, 4.238, 1.0], [0.0, 0.0, 5.002], [0.0, 1.412, 7.003], [1.998, 2.825, 7.003], [1.998, 4.238, 5.002], [0.0, 5.65, 1.0], [0.0, 7.062, 3.001], [1.998, 8.475, 3.001], [1.998, 9.888, 1.0], [0.0, 5.65, 5.002], [0.0, 7.062, 7.003], [1.998, 8.475, 7.003], [1.998, 9.888, 5.002], [3.995, 0.0, 1.0], [3.995, 1.412, 3.001], [5.993, 2.825, 3.001], [5.993, 4.238, 1.0], [3.995, 0.0, 5.002], [3.995, 1.412, 7.003], [5.993, 2.825, 7.003], [5.993, 4.238, 5.002], [3.995, 5.65, 1.0], [3.995, 7.062, 3.001], [5.993, 8.475, 3.001], [5.993, 9.888, 1.0], [3.995, 5.65, 5.002], [3.995, 7.062, 7.003], [5.993, 8.475, 7.003], [5.993, 9.888, 5.002]]}, "structure_after_relaxing": {"cell_A": [[7.99, 0.0, 0.0], [0.0, 11.3, 0.0], [0.0, 0.0, 8.002]], "symbols": ["Al", "As", "Ga", "As", "Al", "As", "Al", "As", "Ga", "As", "Al", "As", "Ga", "As", "Ga", "As", "Al", "As", "Ga", "As", "Ga", "As", "Ga", "As", "Ga", "As", "Ga", "As", "Ga", "As", "Ga", "As"], "positions_A": [[-0.001, 0.001, 0.998], [0.0, 1.411, 3.001], [1.998, 2.831, 3.002], [1.999, 4.238, 0.999], [-0.0, 0.005, 5.004], [0.0, 1.414, 7.003], [1.997, 2.828, 7.0], [1.998, 4.24, 5.003], [-0.001, 5.65, 1.003], [0.001, 7.063, 3.002], [1.999, 8.474, 3.0], [1.997, 9.888, 1.001], [-0.001, 5.65, 4.999], [-0.001, 7.06, 7.001], [1.999, 8.473, 7.001], [1.996, 9.887, 5.0], [3.996, -0.003, 0.998], [3.995, 1.411, 2.999], [5.993, 2.829, 3.003], [5.992, 4.237, 1.0], [3.997, 0.0, 5.002], [3.994, 1.413, 7.003], [5.992, 2.827, 7.001], [5.992, 4.239, 5.003], [3.996, 5.651, 1.002], [3.995, 7.061, 3.001], [5.991, 8.47, 3.001], [5.993, 9.887, 1.002], [3.996, 5.65, 4.999], [3.995, 7.059, 7.002], [5.991, 8.472, 7.002], [5.995, 9.886, 5.0]]}}, "superlattice_before_relaxing": {"cell_A": [[7.99, 0.0, 0.0], [0.0, 11.3, 0.0], [0.0, 0.0, 31.985]], "symbols": ["Ge", "Ge", "Ge", "Ge", "Ge", "Ge", "Ge", "Ge", "Ge", "Ge", "Ge", "Ge", "Ge", "Ge", "Ge", "Ge", "Ge", "Ge", "Ge", "Ge", "Ge", "Ge", "Ge", "Ge", "Ge", "Ge", "Ge", "Ge", "Ge", "Ge", "Ge", "Ge", "Ge", "Ge", "Ge", "Ge", "Ge", "Ge", "Ge", "Ge", "Ge", "Ge", "Ge", "Ge", "Ge", "Ge", "Ge", "Ge", "Ge", "Ge", "Ge", "Ge", "Ge", "Ge", "Ge", "Ge", "Ge", "Ge", "Ge", "Ge", "Ge", "Ge", "Ge", "Ge", "Al", "As", "Ga", "As", "Al", "As", "Al", "As", "Ga", "As", "Al", "As", "Ga", "As", "Ga", "As", "Al", "As", "Ga", "As", "Ga", "As", "Ga", "As", "Ga", "As", "Ga", "As", "Ga", "As", "Ga", "As", "Al", "As", "Ga", "As", "Al", "As", "Al", "As", "Ga", "As", "Al", "As", "Ga", "As", "Ga", "As", "Al", "As", "Ga", "As", "Ga", "As", "Ga", "As", "Ga", "As", "Ga", "As", "Ga", "As", "Ga", "As"], "positions_A": [[7.99, 0.0, 0.999], [7.99, 1.412, 2.996], [1.998, 2.825, 2.996], [1.998, 4.238, 0.999], [7.99, 0.0, 4.994], [7.99, 1.412, 6.992], [1.998, 2.825, 6.992], [1.998, 4.238, 4.994], [7.99, 0.0, 8.989], [7.99, 1.412, 10.987], [1.998, 2.825, 10.987], [1.998, 4.238, 8.989], [7.99, 0.0, 12.984], [7.99, 1.412, 14.982], [1.998, 2.825, 14.982], [1.998, 4.238, 12.984], [7.99, 5.65, 0.999], [7.99, 7.062, 2.996], [1.998, 8.475, 2.996], [1.998, 9.888, 0.999], [7.99, 5.65, 4.994], [7.99, 7.062, 6.992], [1.998, 8.475, 6.992], [1.998, 9.888, 4.994], [7.99, 5.65, 8.989], [7.99, 7.062, 10.987], [1.998, 8.475, 10.987], [1.998, 9.888, 8.989], [7.99, 5.65, 12.984], [7.99, 7.062, 14.982], [1.998, 8.475, 14.982], [1.998, 9.888, 12.984], [3.995, 0.0, 0.999], [3.995, 1.412, 2.996], [5.993, 2.825, 2.996], [5.993, 4.238, 0.999], [3.995, 0.0, 4.994], [3.995, 1.412, 6.992], [5.993, 2.825, 6.992], [5.993, 4.238, 4.994], [3.995, 0.0, 8.989], [3.995, 1.412, 10.987], [5.993, 2.825, 10.987], [5.993, 4.238, 8.989], [3.995, 0.0, 12.984], [3.995, 1.412, 14.982], [5.993, 2.825, 14.982], [5.993, 4.238, 12.984], [3.995, 5.65, 0.999], [3.995, 7.062, 2.996], [5.993, 8.475, 2.996], [5.993, 9.888, 0.999], [3.995, 5.65, 4.994], [3.995, 7.062, 6.992], [5.993, 8.475, 6.992], [5.993, 9.888, 4.994], [3.995, 5.65, 8.989], [3.995, 7.062, 10.987], [5.993, 8.475, 10.987], [5.993, 9.888, 8.989], [3.995, 5.65, 12.984], [3.995, 7.062, 14.982], [5.993, 8.475, 14.982], [5.993, 9.888, 12.984], [7.989, 0.001, 16.979], [0.0, 1.411, 18.981], [1.998, 2.831, 18.983], [1.999, 4.238, 16.979], [7.99, 0.005, 20.985], [0.0, 1.414, 22.983], [1.997, 2.828, 22.981], [1.998, 4.24, 20.983], [7.989, 5.65, 16.983], [0.001, 7.063, 18.983], [1.999, 8.474, 18.98], [1.997, 9.888, 16.982], [7.989, 5.65, 20.98], [7.99, 7.06, 22.981], [1.999, 8.473, 22.982], [1.996, 9.887, 20.98], [3.996, 11.297, 16.978], [3.995, 1.411, 18.979], [5.993, 2.829, 18.983], [5.992, 4.237, 16.98], [3.997, 0.0, 20.983], [3.994, 1.413, 22.984], [5.992, 2.827, 22.981], [5.992, 4.239, 20.983], [3.996, 5.651, 16.983], [3.995, 7.061, 18.981], [5.991, 8.47, 18.982], [5.993, 9.887, 16.982], [3.996, 5.65, 20.98], [3.995, 7.059, 22.982], [5.991, 8.472, 22.982], [5.995, 9.886, 20.981], [7.989, 0.001, 24.981], [0.0, 1.411, 26.983], [1.998, 2.831, 26.985], [1.999, 4.238, 24.981], [7.99, 0.005, 28.987], [0.0, 1.414, 30.985], [1.997, 2.828, 30.983], [1.998, 4.24, 28.985], [7.989, 5.65, 24.985], [0.001, 7.063, 26.985], [1.999, 8.474, 26.983], [1.997, 9.888, 24.984], [7.989, 5.65, 28.982], [7.99, 7.06, 30.984], [1.999, 8.473, 30.984], [1.996, 9.887, 28.982], [3.996, 11.297, 24.98], [3.995, 1.411, 26.981], [5.993, 2.829, 26.985], [5.992, 4.237, 24.982], [3.997, 0.0, 28.985], [3.994, 1.413, 30.986], [5.992, 2.827, 30.983], [5.992, 4.239, 28.985], [3.996, 5.651, 24.985], [3.995, 7.061, 26.983], [5.991, 8.47, 26.984], [5.993, 9.887, 24.984], [3.996, 5.65, 28.982], [3.995, 7.059, 30.984], [5.991, 8.472, 30.985], [5.995, 9.886, 28.983]]}, "superlattice_after_relaxing": {"cell_A": [[7.99, 0.0, 0.0], [0.0, 11.3, 0.0], [0.0, 0.0, 31.985]], "symbols": ["Ge", "Ge", "Ge", "Ge", "Ge", "Ge", "Ge", "Ge", "Ge", "Ge", "Ge", "Ge", "Ge", "Ge", "Ge", "Ge", "Ge", "Ge", "Ge", "Ge", "Ge", "Ge", "Ge", "Ge", "Ge", "Ge", "Ge", "Ge", "Ge", "Ge", "Ge", "Ge", "Ge", "Ge", "Ge", "Ge", "Ge", "Ge", "Ge", "Ge", "Ge", "Ge", "Ge", "Ge", "Ge", "Ge", "Ge", "Ge", "Ge", "Ge", "Ge", "Ge", "Ge", "Ge", "Ge", "Ge", "Ge", "Ge", "Ge", "Ge", "Ge", "Ge", "Ge", "Ge", "Al", "As", "Ga", "As", "Al", "As", "Al", "As", "Ga", "As", "Al", "As", "Ga", "As", "Ga", "As", "Al", "As", "Ga", "As", "Ga", "As", "Ga", "As", "Ga", "As", "Ga", "As", "Ga", "As", "Ga", "As", "Al", "As", "Ga", "As", "Al", "As", "Al", "As", "Ga", "As", "Al", "As", "Ga", "As", "Ga", "As", "Al", "As", "Ga", "As", "Ga", "As", "Ga", "As", "Ga", "As", "Ga", "As", "Ga", "As", "Ga", "As"], "positions_A": [[7.99, 0.023, 1.035], [7.993, 1.504, 2.989], [1.998, 2.922, 2.997], [1.999, 4.262, 0.956], [7.991, 0.08, 4.985], [7.991, 1.491, 6.985], [1.998, 2.905, 6.999], [1.998, 4.315, 5.002], [7.99, 0.079, 8.983], [7.99, 1.491, 10.98], [1.998, 2.904, 10.999], [1.998, 4.316, 8.998], [7.99, 0.097, 12.983], [7.989, 1.439, 15.021], [1.997, 2.848, 14.945], [1.998, 4.329, 12.994], [7.995, 5.675, 1.03], [7.989, 7.152, 2.986], [1.998, 8.564, 3.002], [1.998, 9.914, 0.968], [7.99, 5.729, 4.983], [7.99, 7.14, 6.985], [1.998, 8.553, 6.999], [1.998, 9.966, 5.002], [7.99, 5.729, 8.984], [7.99, 7.144, 10.98], [1.998, 8.556, 10.998], [1.998, 9.966, 8.997], [7.99, 5.74, 12.977], [7.99, 7.087, 15.012], [1.998, 8.496, 14.943], [1.998, 9.982, 12.992], [3.996, 0.023, 1.03], [3.993, 1.504, 2.987], [5.993, 2.914, 2.999], [5.992, 4.27, 0.968], [3.995, 0.08, 4.984], [3.995, 1.491, 6.985], [5.993, 2.904, 6.998], [5.993, 4.315, 5.0], [3.995, 0.079, 8.983], [3.995, 1.491, 10.98], [5.993, 2.904, 10.998], [5.993, 4.315, 8.998], [3.995, 0.097, 12.984], [3.996, 1.44, 15.023], [5.993, 2.849, 14.943], [5.993, 4.329, 12.993], [3.991, 5.676, 1.031], [3.996, 7.153, 2.987], [5.993, 8.565, 3.003], [5.992, 9.913, 0.969], [3.995, 5.729, 4.984], [3.995, 7.14, 6.985], [5.993, 8.553, 6.999], [5.993, 9.968, 5.003], [3.995, 5.729, 8.984], [3.995, 7.144, 10.979], [5.993, 8.556, 10.998], [5.993, 9.966, 8.997], [3.995, 5.74, 12.977], [3.996, 7.088, 15.011], [5.993, 8.497, 14.946], [5.993, 9.982, 12.993], [7.991, -0.039, 16.985], [0.0, 1.332, 19.008], [1.999, 2.747, 18.982], [1.998, 4.195, 17.0], [7.99, -0.071, 21.003], [0.001, 1.339, 22.994], [1.997, 2.751, 22.975], [1.998, 4.163, 20.979], [7.989, 5.624, 16.959], [0.003, 6.977, 19.001], [2.0, 8.384, 18.993], [1.997, 9.833, 17.009], [7.989, 5.573, 20.993], [7.99, 6.987, 22.988], [1.998, 8.4, 22.977], [1.995, 9.815, 20.978], [3.994, 11.258, 16.985], [3.995, 1.331, 19.006], [5.992, 2.744, 18.983], [5.992, 4.193, 17.0], [3.997, -0.076, 21.002], [3.994, 1.339, 22.996], [5.991, 2.752, 22.975], [5.993, 4.163, 20.978], [3.997, 5.624, 16.957], [3.993, 6.975, 19.0], [5.991, 8.378, 18.992], [5.993, 9.835, 17.01], [3.996, 5.573, 20.993], [3.995, 6.986, 22.989], [5.991, 8.399, 22.977], [5.996, 9.813, 20.979], [7.989, -0.076, 24.986], [-0.0, 1.335, 26.986], [1.998, 2.754, 26.963], [1.999, 4.164, 24.967], [7.988, -0.087, 28.979], [-0.006, 1.363, 30.96], [1.996, 2.782, 30.979], [1.997, 4.156, 28.958], [7.989, 5.576, 24.986], [0.002, 6.987, 26.985], [1.999, 8.398, 26.969], [1.997, 9.814, 24.976], [7.987, 5.564, 28.976], [7.99, 7.019, 30.959], [1.998, 8.452, 31.008], [1.994, 9.805, 28.963], [3.997, 11.219, 24.985], [3.995, 1.335, 26.982], [5.992, 2.752, 26.968], [5.992, 4.163, 24.971], [3.999, -0.092, 28.977], [4.0, 1.364, 30.957], [5.992, 2.804, 31.01], [5.993, 4.152, 28.964], [3.996, 5.576, 24.986], [3.993, 6.986, 26.984], [5.991, 8.391, 26.968], [5.994, 9.813, 24.975], [3.998, 5.564, 28.976], [3.994, 7.018, 30.96], [5.991, 8.45, 31.008], [5.996, 9.799, 28.962]]}, "run_times": ["r²SCAN+rVV10 relaxation of a strained layer in VASP, 2 runs (4 to 32 atoms): 65 to 751 s each on 16 vCPUs (AMD EPYC, Intel Xeon).", "r²SCAN and HSE06 levels of a strained layer in VASP, 2 runs (4 to 32 atoms): 246 to 1,560 s each on 16 vCPUs (Intel Xeon).", "r²SCAN levels of a strained layer, without and with spin–orbit coupling, in VASP, 2 runs (4 to 32 atoms): 62 to 655 s each on 16 vCPUs (AMD EPYC, Intel Xeon).", "r²SCAN relaxation of the superlattice in VASP (128 atoms): 1,806 s on 60 vCPUs (Intel Xeon)."]}